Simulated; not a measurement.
{"formula": "Li3CmI6", "space_group": "C2", "property": "electric field gradients and quadrupole couplings", "method": {"name": "r²SCAN+rVV10", "program": "dft", "known_error": "In our tests on 74 crystals, none a known magnet or with a U, 83 quadrupole couplings lay typically 10% from the measured ones, but small ones can be far off, and in four salts with nearly degenerate d orbitals Fe's Mössbauer splittings were mostly 1.6 to 3 times too large."}, "notes": ["The gradients are for atoms at rest. Vzz is the tensor's principal value of largest size. A coupling is the size of eQVzz/h, for the isotope's tabulated quadrupole moment Q (Stone, IAEA, INDC(NDS)-0833, 2021). A site's number counts its element's sites in the structure's order.", "Spin–orbit coupling is left out, which can move the gradients at and beside Cm and I. In our tests it moved some heavy elements' by next to nothing, and Bi's in Bi₂Se₃ by over half.", "The gradients are those of the magnetic state, whose order, uneven filling of the orbitals or slight distortion can give a site a gradient or an asymmetry that the structure's symmetry forbids. Where it makes a site's atoms differ, the largest is given. An NQR line leaves out the hyperfine field of that order, which would split it.", "The remaining notes are on the crystal's structure and ground state.", "Nearly all the compounds of Cm from which the hull is built are copies of like elements' compounds, so a missing competing phase is likelier than usual.", "The gap of a halide in r²SCAN+rVV10 is typically 25 to 35% too narrow, by our tests.", "With spin–orbit coupling a gap in r²SCAN+rVV10 is usually too narrow, so it needn't be nearer the real one than the gap without.", "r²SCAN+rVV10 can choose the wrong magnetic order, or give one to a crystal that really has none."], "caution": "Some of these results are doubtful; see the notes after them.", "structure": {"cell": {"a": 7.424, "b": 12.885, "c": 7.408, "beta": 109.48}, "sites": [["Li", "2a", 0, 0, 0], ["Li", "2a", 0, 0.3424, 0], ["Li", "2b", 0, 0.8306, 0.5], ["Cm", "2a", 0, 0.6732, 0], ["I", "4c", 0.2469, 0.8439, 0.2557], ["I", "4c", 0.2416, 0.1777, 0.2492], ["I", "4c", 0.2545, 0.5023, 0.2452]], "relaxed_in": "r²SCAN+rVV10", "starting_structure": "a guess, made by putting other elements into another crystal's structure, with its cell estimated from like compounds, by learned potentials and a fit to DFT's volumes"}, "values": {"sites": {"Li1": {"Vzz_1e21_V_per_m2": -0.023, "asymmetry": 0.58, "isotope": "7Li", "quadrupole_coupling_size_MHz": 0.022, "highest_NQR_line_MHz": 0.012}, "Li2": {"Vzz_1e21_V_per_m2": 0.047, "asymmetry": 0.1, "isotope": "7Li", "quadrupole_coupling_size_MHz": 0.045, "highest_NQR_line_MHz": 0.023}, "Li3": {"Vzz_1e21_V_per_m2": -0.018, "asymmetry": 0.19, "isotope": "7Li", "quadrupole_coupling_size_MHz": 0.018, "highest_NQR_line_MHz": 0.009}, "Cm": {"Vzz_1e21_V_per_m2": null}, "I1": {"Vzz_1e21_V_per_m2": -7.55, "asymmetry": 0.14, "Vzz_axis": "towards a neighbouring Li", "isotope": "127I", "quadrupole_coupling_size_MHz": 126, "highest_NQR_line_MHz": 37.5}, "I2": {"Vzz_1e21_V_per_m2": -6.6, "asymmetry": 0.05, "Vzz_axis": "towards a neighbouring Li", "isotope": "127I", "quadrupole_coupling_size_MHz": 110, "highest_NQR_line_MHz": 32.9}, "I3": {"Vzz_1e21_V_per_m2": 12.2, "asymmetry": 0.12, "Vzz_axis": "along its bonds to Cm and Li", "isotope": "127I", "quadrupole_coupling_size_MHz": 204, "highest_NQR_line_MHz": 60.9}}}, "ground_state": {"method": "r²SCAN+rVV10", "program": "dft", "energy_above_hull_meV_per_atom": 7, "magnetic_order": "ferromagnetic", "kind_of_order_is_decided_in_this_method": false}, "notes_on_the_results": {"notes": ["In 10²¹ V/m², Vzz comes out as +3.03 (asymmetry 0.91) at Cm. That isn't given as a value, since the f shell may be partly filled, and this calculation can't be relied on for which of its orbitals are filled.", "By Löwdin's projections, I1's p orbital along the axis of Vzz holds 1.86 electrons, and the two across it 1.80 each on average; I2's p orbital along the axis of Vzz holds 1.86 electrons, and the two across it 1.80 each on average; I3's p orbital along the axis of Vzz holds 1.75 electrons, and the two across it 1.86 each on average. These counts move charge from anions to cations, so they compare only between sites with like neighbours, and to about 0.03 electron. In our tests an imbalance of under 0.2 electron followed the gradient poorly.", "Where the asymmetry is near 1, Vzz's sign and axis say little.", "The remaining notes are on the crystal's structure and ground state.", "The magnetic order is undecided, since the lowest states are too close to rank with confidence. The spins lie 7.4 Å or more apart and hardly couple, so they would be paramagnetic at all but the lowest temperatures.", "The gap depends on the order: in r²SCAN+rVV10 and on the same k-points, another state, with opposed spins and no net moment, has a gap that is 0.09 eV wider."]}, "run_times": {"this_property": ["r²SCAN+rVV10 single point with electric field gradients (10 atoms, 180 k-points, spin-polarised): 1.7 min on 16 vCPUs (Intel Xeon).", "r²SCAN+rVV10 single point (10 atoms, 180 k-points, spin-polarised): 1.9 min on 16 vCPUs (Intel Xeon).", "Together these used 57 vCPU-minutes."]}}